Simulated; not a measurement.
{"step": "Ta((CH3)3CN)(N(CH3)2)(NH2)* → Ta((CH3)3CN)(N(CH3)2)(NH)* + H*", "face": "ε-TaN(10-11)", "about": "Part of a network of reactions for the thermal atomic layer deposition of TaN on itself. The slab was cut from the crystal at rev-vdW-DF2's lattice (a = 5.210, c = 2.913 Å), and is 9.2 Å thick, with its lowest 58% of atoms held and N outermost. In rev-vdW-DF2 it had the lowest surface energy of 12 endings with the film's own formula, of 4 low-index faces that aren't polar, each in its smallest cell. In rev-vdW-DF2's tests of this slab with Cl, CO and an adatom, a finer k-mesh than the energies' moved an energy of adsorption by up to 0.02 eV (0.7%), a wider cell (where the site was the same) by 0.006 eV (0.3%), and more held layers by 0.03 eV (1.1%), where the percentages are of those energies' mean size. Vibrations are taken on a rigid slab, so by the reduced mass the stretch of a bond to one of its N, other than H's, can be a quarter or more too low. The film is taken to be this form of the crystal, though it may grow in another, or be amorphous.", "method": "Plane-wave PAW DFT in our DFT code. rev-vdW-DF2 made the structures and vibrations, from starts that learned potentials proposed, and r²SCAN+rVV10, optB88-vdW and RPBE are single points on those structures. optB88-vdW is close kin to rev-vdW-DF2, so their agreement shows little, and RPBE has no dispersion, so it binds large fragments too weakly. A star marks what is adsorbed. Each fragment is alone in its cell on a clean face, where a film that grows is crowded and rough. Energies are electronic, with no zero-point energy unless they say so. The slab is Ta84N84, with its lowest 98 atoms held, in a cell of 1.96 nm² by 27.5 Å, with a dipole correction. Its k-mesh is 2×2 shifted for structures and 2×2 shifted for energies, which are extrapolated from a Gaussian smearing of 0.2 eV. Each energy had a search for lower electronic states. rev-vdW-DF2's also tested for a magnet, and the other methods have spin only where it found one. Wavenumbers are with the slab held still, so by the reduced mass the stretch of a bond to one of its atoms is too low, by up to about half where that atom is much the lighter. Reactants and products are each at their lowest found, and apart, from runs that aren't among those timed here. Atoms count as bonded within 1.22 times the sum of their covalent radii plus 0.1 Å, and hollows of different stacking aren't told apart.", "search": "The learned potential PET-MAD began 18 scans and 40 guesses with the bonds half made, and refined the lowest, which it also tried at 24 other places. Another learned potential climbed from 32 copies of the lowest tops. DFT tried 4 of the lowest paths, and a lower one may exist. Moves between sites and conformers are taken to be faster than the step. One calculator jumped between all these structures, which is the likely cause of any warning on its trajectory's energy.", "known_errors": ["Against 15 barriers of small molecules on Ru, Rh, Ir and NiAl, derived from measurements (three are those of functionals that match molecular beams, one of them RPBE), the mean absolute error was 0.41 eV (46% of the mean size) in rev-vdW-DF2, 0.50 (55%) in r²SCAN+rVV10, 0.35 (39%) in optB88-vdW and 0.16 (18%) in RPBE. On average rev-vdW-DF2 put the 7 from the gas 0.56 eV (77%) too low, the 5 splittings on the surface 0.29 eV (31%) too low and the 3 recombinations 0.28 eV (22%) too high. In rev-vdW-DF2, 29 differences between them of over 0.2 eV (0.87 on average) were 58% off, and 86% had the right sign. So rev-vdW-DF2 missed our pass mark (0.2 eV and 25%, with differences under 50% off and 85% right in sign). RPBE met it. Trends between faces are barely tested. No measured case had a halogen, a precursor or a large ligand, or was on Mo or a silicide.", "In all 26 whole reactions that were checked against tabulated enthalpies (of metal halides, carbonyls and RuO₄), all four methods put the way from the gaseous precursor to the film too far uphill, by a mean 1.6 to 1.9 eV a molecule (47% to 57% of the mean size). Their spread doesn't show this error, and how it's shared among the steps is unknown.", "A random 162 steps were searched again on PET-MAD alone, about three times as hard and from another seed. In rev-vdW-DF2 its top was over 0.1 eV lower (about 14% of a typical barrier) in 24, and that much higher in 11. Only 10 of the lower ones were converged saddles that lead to the products, and those were at most 0.5 eV lower.", "As a test of the program alone, VASP made r²SCAN+rVV10 single points on the same structures for 1099 steps of smaller fragments without spin. Its barriers differed from our DFT code's by a mean 0.004 eV (0.6% of their mean size), and by at most 0.03."], "outcome": "The top is a saddle that was converged on DFT's forces, with a negative curvature along its mode. DFT relaxations from its two sides gave the structures before and after it. Those could stop at 0.05 eV/Å, so either may be a shelf and no true minimum.", "top_above_the_reactants_eV": {"rev-vdW-DF2": 0.91, "r²SCAN+rVV10": 0.97, "optB88-vdW": 0.93, "RPBE": 0.82, "range": "0.15 eV, 17% of their mean size (0.06 eV without RPBE)"}, "reaction_energy_eV": {"rev-vdW-DF2": -1.01, "r²SCAN+rVV10": -1.04, "optB88-vdW": -1.01, "RPBE": -1.17, "range": "0.16 eV, 15% of their mean size (0.03 eV without RPBE)", "signs": "agree"}, "rates": {"about": "By transition-state theory, at kT/h over the highest in free energy of the top and the two sides, with no tunnelling, diffusion or count of equivalent paths. Where two fragments meet, a constant is per site, and is to be multiplied by both coverages. The adsorbate's atoms vibrate harmonically on a rigid slab, with imaginary modes and those under 50 cm⁻¹ raised to that, which understates the entropy of what is loosely bound.", "°C": [200, 300, 400], "forward": {"rev-vdW-DF2_zero_point_change_to_the_top_eV": -0.17, "rev-vdW-DF2_prefactor_over_the_top_at_300_°C_per_s": "1.5e+13", "log10_rate_constant_per_s": {"rev-vdW-DF2": [5.3, 6.7, 7.7], "r²SCAN+rVV10": [4.7, 6.2, 7.3], "optB88-vdW": [5.0, 6.5, 7.5], "RPBE": [6.3, 7.5, 8.4], "range": [1.6, 1.3, 1.1], "range_without_RPBE": [0.6, 0.5, 0.4]}}, "backward": {"rev-vdW-DF2_zero_point_change_to_the_top_eV": -0.05, "rev-vdW-DF2_prefactor_over_the_top_at_300_°C_per_s": "5.7e+12", "log10_rate_constant_per_s": {"rev-vdW-DF2": [-7.3, -3.7, -1.2], "r²SCAN+rVV10": [-8.2, -4.5, -1.9], "optB88-vdW": [-7.6, -4.0, -1.4], "RPBE": [-7.9, -4.3, -1.7], "range": [0.9, 0.8, 0.7], "range_without_RPBE": [0.9, 0.8, 0.7]}}}, "in_rev-vdW-DF2": {"apart": {"Ta((CH3)3CN)(N(CH3)2)(NH2)*": "Ta to 1 N and 4 Ta; N to 1 Ta (×2)", "Ta((CH3)3CN)(N(CH3)2)(NH)*": "Ta to 1 N and 4 Ta; N to 1 Ta; N to 2 Ta", "H*": "H to 2 Ta"}, "along_the_path": {"before": {"eV_against_the_top_on_the_structures_mesh": -0.89, "parting_N25–H26_Å": 1.03, "bonded": "Ta to 1 N and 4 Ta; N to 1 Ta (×2)"}, "top": {"eV_against_the_top_on_the_structures_mesh": 0.0, "parting_N25–H26_Å": 1.44, "bonded": "Ta to 1 N and 4 Ta; N to 1 Ta (×2); H to 1 Ta"}, "after": {"eV_against_the_top_on_the_structures_mesh": -1.81, "parting_N25–H26_Å": 2.92, "bonded": "Ta to 1 N and 4 Ta; N to 1 Ta (×2); H to 2 Ta"}}, "at_the_top": {"bonds_to_the_slab_Å": {"Ta1–N(s)": [2.14], "Ta1–Ta(s)": [2.82, 3.02, 3.31, 3.54], "N15–Ta(s)": [2.04], "N25–Ta(s)": [2.16], "H26–Ta(s)": [1.94]}, "own_bonds_Å": {"C2–C6": 1.54, "C6–C7": 1.54, "C6–C11": 1.53, "Ta1–N15": 2.07, "C6–N15": 1.5, "Ta1–N20": 2.0, "C16–N20": 1.46, "N20–C21": 1.45, "Ta1–N25": 2.03}, "bader_charge_e": -0.47, "bader_charges_e": {"Ta1": 1.92, "C2": 0.02, "C6": 0.34, "C7": -0.0, "C11": 0.01, "N15": -1.34, "C16": 0.33, "N20": -1.13, "C21": 0.34, "N25": -1.25}, "work_function_eV": {"clean": 4.27, "with_it": 3.75}, "d_band_centre_of_the_bonded_atoms_when_clean_eV": 0.9, "largest_move_of_a_slab_atom_Å": 0.26, "wavenumbers_cm-1": "1350i 49 54 65 72 79 106 112 118 154 178 191 219 223 228 255 261 268 288 307 323 350 353 388 393 472 497 534 549 604 620 669 764 892 897 903 930 932 997 1010 1017 1037 1051 1102 1130 1155 1198 1210 1230 1337 1339 1368 1378 1403 1413 1416 1419 1425 1431 1435 1442 1448 1453 1461 1517 2775 2858 2872 2897 2917 2924 2941 2965 2985 2993 3002 3005 3009 3028 3036 3404", "structure_Å": "Ta1 0.00 0.00 1.39; C2 -2.48 1.76 3.48; H3 -1.42 1.83 3.77; H4 -2.73 2.66 2.89; H5 -3.09 1.75 4.39; C6 -2.74 0.49 2.65; C7 -2.26 -0.75 3.43; H8 -2.77 -0.83 4.40; H9 -1.18 -0.68 3.66; H10 -2.45 -1.66 2.85; C11 -4.25 0.37 2.41; H12 -4.48 -0.49 1.78; H13 -4.64 1.28 1.93; H14 -4.77 0.26 3.38; N15 -1.98 0.58 1.36; C16 2.09 0.82 3.37; H17 2.13 -0.28 3.41; H18 2.08 1.20 4.41; H19 3.01 1.19 2.88; N20 0.90 1.27 2.65; C21 0.83 2.71 2.59; H22 -0.08 3.05 2.07; H23 1.71 3.14 2.05; H24 0.83 3.16 3.60; N25 0.64 -1.91 1.60; H26 1.93 -2.42 1.24; H27 0.20 -2.72 2.05; Ta(s) 0.33 0.72 -1.31; Ta(s) -2.14 -1.71 -0.85; Ta(s) -2.28 1.60 -0.38; Ta(s) 1.15 -2.05 -0.50; N(s) 1.69 -0.07 0.08"}}, "notes": ["Whatever has over nine atoms other than H is in a wider cell than the rest. Each energy is taken against its own cell's clean slab."], "run_times": ["a search for a fragment's poses with the learned potential PET-MAD (195 atoms): 1,623 s on 16 vCPUs (AMD EPYC).", "a search for a step's saddles with the learned potential PET-MAD (195 atoms): 1,676 s on 16 vCPUs (AMD EPYC).", "rev-vdW-DF2 search for a saddle and its ends in our DFT code, with the learned potential PET-MAD choosing the steps, 2 runs (195 atoms): 4,672 to 6,024 s each on 16 vCPUs (AMD EPYC, Intel Xeon).", "rev-vdW-DF2 relaxation of a slab in our DFT code (168 atoms): 202 s on 16 vCPUs (Intel Xeon).", "a run of our DFT code that needed more memory, 2 runs (168 to 195 atoms): 312 to 1,524 s each on 16 vCPUs (AMD EPYC, Intel Xeon).", "rev-vdW-DF2 single point on a slab in our DFT code, with a search for lower electronic states, 2 runs (168 to 195 atoms): 890 to 925 s each on 32 vCPUs (AMD EPYC).", "r²SCAN+rVV10 single point on a slab in our DFT code, with a search for lower electronic states, 2 runs (168 to 195 atoms): 761 to 1,000 s each on 16 vCPUs (AMD EPYC, Intel Xeon).", "optB88-vdW single point on a slab in our DFT code, with a search for lower electronic states, 2 runs (168 to 195 atoms): 378 to 496 s each on 16 vCPUs (Intel Xeon).", "RPBE single point on a slab in our DFT code, with a search for lower electronic states, 2 runs (168 to 195 atoms): 213 to 431 s each on 16 vCPUs (AMD EPYC, Intel Xeon).", "rev-vdW-DF2 single point on a slab in our DFT code, with a search for lower electronic states (168 atoms): 192 s on 16 vCPUs (AMD EPYC).", "searches for saddles and their ends with a learned potential, and not DFT (195 atoms): 30 s on one shared H100.", "rev-vdW-DF2 force constants of an adsorbate by finite differences in our DFT code, 5 runs (195 atoms): 2,656 to 6,149 s each on 16 vCPUs (AMD EPYC, Intel Xeon)."]}